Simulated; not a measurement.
{"formula": "Mg3ZnIn", "space_group": "C2/m", "property": "plasma frequency and Fermi velocity", "method": {"name": "r²SCAN", "program": "The DFT code and BoltzTraP2 26.3.1", "known_error": "In our tests on 28 metals, its plasma frequencies missed the measured ones by 13% in the median and were mostly too high, most of all in the magnets Fe and FeSn, at 1.7 and 2.6 times the measured."}, "notes": ["BoltzTraP2 interpolated the bands from 5964 irreducible k-points. The sums over the Fermi surface are at 300 K, without spin–orbit coupling. The plasma frequency is Drude's, unscreened. All electrons are taken to have one mean free path λ, which isn't calculated. Correlations that make electrons heavier are left out."], "structure": {"cell": {"a": 10.109, "b": 4.499, "c": 9.13, "beta": 94.45}, "sites": [["Mg", "4i", 0.0378, 0, 0.3382], ["Mg", "4i", 0.2746, 0, 0.7835], ["Mg", "4i", 0.4125, 0, 0.1231], ["Zn", "4i", 0.1209, 0, 0.0562], ["In", "4i", 0.3461, 0, 0.4415]], "relaxed_in": "r²SCAN", "starting_structure": "a calculated one from the Alexandria database"}, "values": {"plasma_frequency_eV": 7.18, "rms_fermi_velocity_1e5_m_per_s": 11.1, "resistivity_times_mean_free_path_1e-16_ohm_m2": 11.1, "lowest_plasma_frequency_eV": 6.81, "highest_plasma_frequency_eV": 7.66, "resistivity_times_mean_free_path_along_best_axis_1e-16_ohm_m2": 9.85, "resistivity_times_mean_free_path_along_worst_axis_1e-16_ohm_m2": 12.2}, "ground_state": {"method": "r²SCAN", "program": "dft", "energy_above_hull_meV_per_atom": 62, "magnetic_order": "none"}, "notes_on_the_results": {"notes": ["The plasma frequency is 7.66 eV at 2° from [101], 7.05 along b and 6.81 at 4° from [10−1], with a root mean square of 7.18. On their own k-mesh, these sums have 0.33 states per eV and atom at the Fermi level.", "The resistivity times λ is 9.85 × 10⁻¹⁶ Ω m² at 5° from [101], 11.4 along b and 12.2 along [10−1], with a harmonic mean of 11.1."]}, "run_times": {"this_property": ["r²SCAN single point with band energies, 13 runs (10 atoms, 243 k-points): from 10 s (bands at 296 k-points) to 34 s (bands at 1,491 k-points) on 16 vCPUs (AMD EPYC), summing to 4.2 min.", "BoltzTraP2, band interpolation and Boltzmann transport, 4 runs (10 atoms): from 13 s (7 bands, 112 irreducible k-points) to 33 s (8 bands, 2,100 irreducible k-points) on 4 vCPUs (AMD EPYC), summing to 78 s.", "BoltzTraP2, band interpolation and Boltzmann transport (10 atoms, 8 bands, 5,964 irreducible k-points): 1.7 min on 32 vCPUs (AMD EPYC).", "Together these used 2.1 vCPU-hours."]}}